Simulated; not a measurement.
{"formula": "EuReH9", "space_group": "Cmcm", "property": "Mössbauer parameters", "of": {"nucleus": "151Eu"}, "method": {"name": "r²SCAN", "program": "dft", "known_error": "In our tests its isomer shifts missed 26 measured ones by 1.3 mm/s on average, of a range of 14."}, "notes": ["The parameters are for atoms at rest. Velocities are for the γ ray of 21.54 keV. The coupling is eQVzz, for the ground level's tabulated quadrupole moment Q of +903 mb (Stone, IAEA, INDC(NDS)-0833, 2021).", "The isomer shift is against EuF₃, from the density at the nucleus by a straight line that is fitted to the measured shifts of 26 sites. It spreads the shifts of Eu(II) about half as widely again as they are measured. For Eu(III) it has held only in oxides and a fluoride. Beside Cl and Br, r²SCAN left that ion partly divalent, and its shift 4 mm/s too low. We haven't compared this nucleus's calculated couplings with measured ones.", "Spin–orbit coupling is left out, which can move the gradients at and beside Eu and Re. In our tests it moved some heavy elements' by next to nothing, and Bi's in Bi₂Se₃ by over half.", "The gradients are those of the magnetic state, whose order, uneven filling of the orbitals or slight distortion can give a site a gradient or an asymmetry that the structure's symmetry forbids.", "The line was fitted to shifts from −13.6 to +0.8 mm/s, so one outside that range may be further off.", "The remaining notes are on the crystal's structure and ground state.", "r²SCAN can make the volume of a compound of divalent Eu 5% too small.", "r²SCAN puts europium's filled 4f states too high, so the real gap may be much wider than r²SCAN's.", "With spin–orbit coupling a gap in r²SCAN is usually too narrow, so it needn't be nearer the real one than the gap without.", "r²SCAN can choose the wrong magnetic order, or give one to a crystal that really has none."], "caution": "The crystal's structure or ground state is in some doubt; see the notes after the results.", "values": {"sites": {"Eu": {"isomer_shift_mm_per_s": -14.3, "quadrupole_coupling_mm_per_s": -6.68, "Vzz_1e21_V_per_m2": -5.32, "asymmetry": 0.66, "Vzz_axis": "at 46° to its shortest bond (to H)"}}}, "structure": {"cell": {"a": 4.978, "b": 8.803, "c": 8.8}, "sites": [["Eu", "4a", 0, 0, 0], ["Re", "4c", 0, 0.3342, 0.25], ["H", "4c", 0, 0.1465, 0.25], ["H", "8f", 0, 0.4292, 0.0853], ["H", "8g", 0.2419, 0.4694, 0.25], ["H", "16h", 0.2411, 0.2637, 0.1336]], "relaxed_in": "r²SCAN", "starting_structure": "a guess, made by putting other elements into another crystal's structure, and relaxing or resizing it with learned potentials"}, "ground_state": {"method": "r²SCAN", "program": "dft", "energy_above_hull_meV_per_atom": 0, "magnetic_order": "ferromagnetic", "kind_of_order_is_decided_in_this_method": false}, "notes_on_the_results": {"notes": ["No hyperfine field is given, since in our tests at Eu and Gd its contact part was 3 to 8 times the whole measured field.", "The remaining notes are on the crystal's structure and ground state.", "The magnetic order is undecided, since the lowest states are too close to rank with confidence.", "The gap depends on the order: in r²SCAN and on the same k-points, another state, with opposed spins and no net moment, has a gap that is 0.15 eV wider."]}, "run_times": {"this_property": ["r²SCAN single point with electric field gradients (22 atoms, 240 k-points, spin-polarised): 11 s on 16 vCPUs (AMD EPYC)."]}}